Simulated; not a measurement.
{"formula": "NiNb3Se6", "space_group": "P6_322", "property": "band gap", "method": {"name": "HSE06, without phonons or spin–orbit coupling", "program": "dft", "known_error": "In our tests HSE06 left no gap in two magnets that are measured to have one of about 1 eV or more."}, "notes": ["The calculation keeps the crystal's symmetry, so it could miss a gap that needs orbitals or charges to order, or atoms to pair.", "The remaining notes are on the crystal's structure and ground state.", "Without a U, r²SCAN can turn an insulating sulfide or selenide with moments into a metal, as r²SCAN did GaV₄S₈ in our tests, though most such metals had no gap in HSE06 either.", "r²SCAN can give a metal moments that are too large, or that the real one lacks, and can choose the wrong order."], "values": {"band_gap_eV": 0.0}, "structure": {"cell": {"a": 6.048, "c": 12.575}, "sites": [["Ni", "2c", "1/3", "2/3", 0.25], ["Nb", "2a", 0, 0, 0], ["Nb", "4f", "1/3", "2/3", 0.5007], ["Se", "12i", 0.0023, 0.3332, 0.8682]], "relaxed_in": "r²SCAN", "starting_structure": "a calculated one from the Materials Project"}, "ground_state": {"method": "r²SCAN", "program": "dft", "energy_above_hull_meV_per_atom": 6, "band_gap_eV": 0.0, "magnetic_order": "antiferromagnetic"}, "run_times": {"this_property": ["HSE06 single point with band energies (20 atoms, 75 k-points, bands at 7 k-points, spin-polarised): 13 min on 32 vCPUs (AMD EPYC).", "PBEsol+U single point, 4 runs (20 atoms, 18 k-points, spin-polarised): 51 s to 2.9 min each on 4 vCPUs (AMD EPYC), summing to 7.1 min.", "PBEsol+U search for the lowest filling of the orbitals (20 atoms, 18 k-points, spin-polarised, light settings): 3.4 min on 16 vCPUs (AMD EPYC).", "PBEsol+U single point, with its SCF unconverged, 3 runs (20 atoms, 18 k-points, spin-polarised): 5.1 to 12 min each on 4 vCPUs (AMD EPYC), summing to 23 min.", "PBEsol+U single point, 2 runs (20 atoms, 18 k-points, spin-polarised): 3.6 to 4.3 min each on 16 vCPUs (AMD EPYC).", "HSE06 single point with band energies, with its SCF unconverged, 2 runs (20 atoms, 75 k-points, bands at 8 k-points, spin-polarised): 3.0 to 6.1 min each on 32 vCPUs (AMD EPYC).", "Together these used 17 vCPU-hours."]}}